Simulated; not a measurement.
{"formula": "SrLa5", "space_group": "P4/mmm", "property": "magnetic ground state among collinear orders", "method": {"name": "r²SCAN", "program": "dft", "known_error": "On metals with no moment on V to Ni or in an f shell in our tests, it told rightly whether a magnet has a net moment or is an antiferromagnet in 4 of 7, gave moments to 7 of 18 that have no magnetic order, and made weak magnets' moments several times too large. Its competing phases and elements may have used any of our builds. Put on one zero, their energies agreed within 0.13 meV per atom in nine of ten, but about one magnetic run in fifty ended in another state."}, "notes": ["The moments are spins alone, and a site's is that within a sphere whose radius is about 0.4 of its atom's shortest bond.", "A label such as La2 counts that element's sites, in the structure's order.", "r²SCAN can give a metal moments that are too large, or that the real one lacks, and can choose the wrong order."], "caution": "Some of these results are doubtful; see the notes after them.", "values": {"magnetic_order": "antiferromagnetic", "kind_of_order_is_decided_in_this_method": true, "net_moment_μB_per_formula_unit": 0.0, "site_moments_μB": {"La2": [0.09, -0.09], "La3": [0.53, -0.53]}, "list_of_orders": [{"order": "the ground state's order (spins opposed in all of the La3–La3 pairs at 6.60 Å)", "energy_meV_per_magnetic_atom": -109}, {"order": "another order", "energy_meV_per_magnetic_atom": -82}, {"order": "spins opposed in none of the La1–La1 pairs at 3.81 Å, all of the La1–La3 pairs at 5.21 Å and none of the La3–La3 pairs at 6.60 Å", "energy_meV_per_magnetic_atom": 0}]}, "structure": {"cell": {"a": 3.814, "c": 17.013}, "sites": [["Sr", "1a", 0, 0, 0], ["La", "1d", 0.5, 0.5, 0.5], ["La", "2g", 0, 0, 0.3446], ["La", "2h", 0.5, 0.5, 0.1939]], "relaxed_in": "r²SCAN", "starting_structure": "a calculated one from the Alexandria database"}, "ground_state": {"method": "r²SCAN", "program": "dft", "energy_above_hull_meV_per_atom": 15}, "notes_on_the_results": {"notes": ["By their coarse meshes of k-points, the list's energies can be several meV off.", "Spins are parallel out to 5.39 Å, and opposed in all of the La3–La3 pairs at 6.60 Å and in half at 7.62 Å. The spins form alternating (001) layers, 6.6 to 10.4 Å apart.", "This is the lowest state found from 20 collinear starts. The list's distances and energies, per magnetic atom, are from rougher runs with fewer k-points, on one structure close to the final one. With the two compared states relaxed and with the full k-points, this state lies 104 meV per magnetic atom below the state without moments. The list leaves out further states, from +10.9 up. The atoms that count as magnetic here are 2/5 of the La."]}}